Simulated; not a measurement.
{"film": "amorphous Ga–Zn oxide (Ga:Zn = 1:2)", "defect": "one H in an oxygen vacancy", "method": "Plane-wave PAW DFT in VASP 6.6.1, with the potentials In_d, Ga_d_GW, Zn, O and H, at 450 eV, in a periodic amorphous cell of about 72 metal atoms, made self-consistent at the one k-point (¼, ¼, ¼). Each run begins with a rough one in PBEsol, which in a charged cell gives a BRMIX warning, as it starts from neutral atoms. Every run is a single point at a structure that r²SCAN relaxed in our DFT code, in a cell that a learned potential had quenched. A defect's structure is a minimum from a search about one site. It needn't be the lowest there, nor its charge the stable one. The cell has one defect for about 100 O, and a uniform background cancels any charge. Its O are matched to the perfect film's by the least movement, which also names any vacant site, and a distance from the defect is from the nearest of that site and its H. r²SCAN and LAK are meta-GGAs, and HSE06 is a screened hybrid. A hyperfine coupling, as ESR or ENDOR sees it, is between the cell's one unpaired electron and a nucleus, with the atoms at rest, scalar relativity and no spin–orbit coupling. It has an isotropic (Fermi contact) part and a dipolar one, and its principal values include both. The core's polarisation is included for O, and left out for the metals. The nuclear g-factors are 5.586 for ¹H, −0.758 for ¹⁷O, 1.231 for ¹¹⁵In, 1.344 for ⁶⁹Ga and 0.350 for ⁶⁷Zn, from PySCF's table. An atom's spin is that within its own sphere, so the atoms' spins add up to less than one, and H's small sphere holds only about 37% of a neutral H atom's. The spread is the share of the atoms over which the spin lies, by the participation ratio of their spins' sizes. The pattern's standard deviation is that in field of all the ESR lines together, resolved splittings included, from the couplings of all the cell's In, Ga and H, taken as those isotopes, over all directions, at a g of 2 and in a much greater field. It isn't one line's width, and where one nucleus gives most of it, ESR may see separate lines. In, Ga and Zn count as bonded to O within 2.65, 2.35 and 2.5 Å, and to H within 2.45, 2.2 and 2.25, and H to O within 1.3. Sites with no such form, which can be most of them, give no value. Two sites that lead to one form count once, and a quantity is over those that have it in all its methods.", "film's_making": "The film is modelled by 7 cubic, periodic and stoichiometric cells of 156 atoms, with no surface and no hydrogen of their own. A learned potential cooled each from a melt, at 30 K/ps from 1,900 to 700 K, at no pressure. Most compositions were cooled more slowly, but those like this one then tend to crystallise. 1 more of this film's cells was dropped for beginning to crystallise. r²SCAN relaxed the cells to zero pressure, though a cube keeps a shear stress of about 1 GPa, and aged them: it put a vacancy (neutral, and +2) or a proton at each O, or a hydride beside each metal atom, relaxed, undid that and relaxed again, and kept any form that was over 0.04 eV lower with no O–O or metal–metal bond. A wider search can still find lower ones. A sputtered or ALD film isn't made so, and its structure may differ.", "known_errors": "Such a form is almost never the stable one, and many sites have none. Of about 2,100, 99% lay over the mean of the two neighbouring charges in HSE06, and a neutral H atom by 1.7 to 3.2 eV. In eight small radicals in r²SCAN, each element's largest principal values were on average within 3% of those of PySCF with all electrons. In another, whose spin lies in a p orbital of O, r²SCAN's isotropic part there was 50% too large, and HSE06's 4%. At a Zn with spin in its d shell, the core's term that is left out can exceed the isotropic coupling. In six defects' cells in r²SCAN, four k-points moved the largest isotropic coupling by at most 3%, though in three the gap closed, so a larger cell, which wasn't tried, might not hold the electron so. LAK's and HSE06's values are at r²SCAN's structure, and would differ at their own. No second code has repeated a film.", "lab_check": "Against the largest principal values at ten nuclei, of interstitial Zn in ZnSe, H in CaF₂, muonium in MgO and the radicals ZnH, GaO and InO, HSE06's median miss was 5%, with eight within 30%, which passes our bars of 15% and three quarters. r²SCAN's was 5%, and LAK's 6%. But the only Ga and In among them, in GaO and InO, were 46 and 68% too small in HSE06, 30 and 44% in r²SCAN, and 10 and 12% in LAK. We found no measured coupling of a vacancy, or in a film.", "summary_of": "Hyperfine couplings", "density_g/cm³": 5.14, "cells": 7, "the standard deviation of the whole ESR pattern at charge 0 (with one electron trapped on metals), in mT": {"values": 24, "how_many_of_those_are_of_a_form_that": {"is shallow in r²SCAN, and may ionise in a larger cell": 10, "lies over another that a wider search found at its site": 10, "relaxes to another structure in HSE06": 1}, "mean": {"r²SCAN": 60.8, "LAK": 63.7, "HSE06": 63.8}, "standard_deviation": {"r²SCAN": 45.2, "LAK": 47.9, "HSE06": 47.5}, "least": {"r²SCAN": 1.7}, "most": {"r²SCAN": 128.3, "LAK": 135.9, "HSE06": 133.9}}, "¹H's isotropic coupling at an H that isn't a hydroxyl's at charge 0 (with one electron trapped on metals), in MHz": {"values": 24, "how_many_of_those_are_of_a_form_that": {"is shallow in r²SCAN, and may ionise in a larger cell": 10, "lies over another that a wider search found at its site": 10, "relaxes to another structure in HSE06": 1}, "mean": {"r²SCAN": 59, "LAK": 56, "HSE06": 53}, "standard_deviation": {"r²SCAN": 73, "LAK": 68, "HSE06": 69}, "least": {"r²SCAN": 0, "LAK": -1, "HSE06": 0}, "mean_by_the_atom's_neighbours,_or_for_a_hydroxyl's_H_by_its_O's": {"Ga (4 values)": {"r²SCAN": 60, "LAK": 56, "HSE06": 53}, "GaZn (11 values)": {"r²SCAN": 38, "LAK": 35, "HSE06": 33}, "Zn2 (7 values)": {"r²SCAN": 104, "LAK": 99, "HSE06": 96}}}, "⁶⁷Zn's isotropic coupling at the metal with the most spin at charge 0 (with one electron trapped on metals), in MHz": {"values": 8, "how_many_of_those_are_of_a_form_that": {"lies over another that a wider search found at its site": 3, "is shallow in r²SCAN, and may ionise in a larger cell": 1, "relaxes to another structure in HSE06": 1}, "standard_deviation": {"r²SCAN": 169, "LAK": 178, "HSE06": 172}, "least": {"r²SCAN": 299, "LAK": 285, "HSE06": 304}, "most": {"r²SCAN": 697, "LAK": 720, "HSE06": 723}}, "⁶⁹Ga's isotropic coupling at the metal with the most spin at charge 0 (with one electron trapped on metals), in MHz": {"values": 16, "how_many_of_those_are_of_a_form_that": {"is shallow in r²SCAN, and may ionise in a larger cell": 9, "lies over another that a wider search found at its site": 7}, "mean": {"r²SCAN": 2201, "LAK": 2315, "HSE06": 2318}, "standard_deviation": {"r²SCAN": 648, "LAK": 695, "HSE06": 664}, "least": {"r²SCAN": 1049, "LAK": 1093, "HSE06": 1173}, "most": {"r²SCAN": 3187, "LAK": 3380, "HSE06": 3328}}}